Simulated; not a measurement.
{"formula": "SrY4Se5", "space_group": "C2/m", "property": "band gap", "method": {"name": "HSE06, without phonons or spin–orbit coupling", "program": "dft", "known_error": "In our tests HSE06 closed several narrow gaps, of up to 0.3 eV, and an optical one of 0.75 eV. A zero can also be false where the real crystal has a lower symmetry."}, "notes": ["The calculation keeps the crystal's symmetry, so it could miss a gap that needs orbitals or charges to order, or atoms to pair."], "structure": {"cell": {"a": 13.674, "b": 4.112, "c": 10.082, "beta": 119.39}, "sites": [["Sr", "2a", 0, 0, 0], ["Y", "4i", 0.1963, 0, 0.784], ["Y", "4i", 0.4053, 0, 0.5968], ["Se", "2c", 0, 0, 0.5], ["Se", "4i", 0.2005, 0, 0.3096], ["Se", "4i", 0.3898, 0, 0.1013]], "relaxed_in": "r²SCAN+rVV10", "starting_structure": "a calculated one from the Alexandria database"}, "values": {"band_gap_eV": 0.0}, "ground_state": {"method": "r²SCAN+rVV10", "program": "dft", "energy_above_hull_meV_per_atom": 18, "band_gap_eV": 0.0, "magnetic_order": "none"}, "run_times": {"this_property": ["HSE06 single point with band energies (10 atoms, 81 k-points, bands at 14 k-points): 32 s on 16 vCPUs (AMD EPYC)."]}}